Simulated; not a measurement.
{"property": "energy of a planar fault", "host": "Ag", "host_structure": "fcc", "fault": "intrinsic stacking fault on (1 1 1)", "condition": "+2% of biaxial strain", "series": ["The intrinsic stacking fault on (1 1 1) in fcc Ag, by biaxial strain"], "definition": "The energy is the excess over the perfect crystal, for each unit of the fault's area. The strain lies in the fault's plane, and the crystal is free along the normal.", "method": "r²SCAN, with plane waves and PAW, in a periodic cell of 11 atoms with no vacuum, and one fault in its 26 Å. The stacking defines the structure, so none was searched for. The atoms and the cell relaxed along the normal, keeping the threefold symmetry. The plane waves faded out smoothly about a cutoff of 420 eV, with Gaussian smearing of 0.2 eV, and energies are taken to zero width. It was relaxed on 21×21×3 k-points, and its energy is on 38×38×5. The DFT code's search for lower electronic states ran on each final structure, and included magnetic ones. PBEsol, RPBE and LDA repeated it as single points on r²SCAN's structures, at 330, 330 and 330 eV. The structures were scaled by 0.988 for PBEsol, 1.026 for RPBE and 0.975 for LDA, which brings the pure host to that functional's own volume. There is no spin–orbit coupling, and no vibration or temperature. Neighbours are listed out to 3.54 Å, or to 1.22 times the nearest one's distance if that is more.", "known_errors": "Against measured intrinsic faults in eight fcc metals, three of them from compilations, the median error was 7% (11 mJ/m²) in r²SCAN, 9% in PBEsol and 21% in RPBE. Other stackings weren't checked, nor any hcp metal but Co. Cells half as long again moved 14 faults' energies by 1.2 mJ/m² (0.5%) on average, and at most by 9 (2.5%). A metal's expansion is an estimate, corrected by the finer mesh's stress and a guessed stiffness, and can differ by 0.05 Å from its relaxed structure's. The effect of strain or of carriers hasn't been checked against measurements.", "fault_energy_mJ_per_m2": {"r2SCAN": 23.8, "PBEsol": 32.2, "RPBE": 16.1, "LDA": 38.2}, "agreement": "The methods agree on the sign. They span 22.1, or 80% of their mean size.", "at_the_fault_r2SCAN": {"energy_for_each_cell_of_the_plane_meV": 11.3, "area_of_that_cell_ang2": 7.59, "on_the_coarser_mesh_mJ_per_m2": 22.7, "expansion_along_the_normal_ang": 0.02, "layers_by_cubic_or_hexagonal_stacking": "ccccchhcccc", "nearest_inequivalent_atoms": [{"element": "Ag", "height_ang": -3.5, "stacking": "cubic", "neighbours_ang": "6 Ag at 2.890, 6 Ag at 2.961", "bader_charge_e": 0.0}, {"element": "Ag", "height_ang": -1.17, "stacking": "hexagonal", "neighbours_ang": "6 Ag at 2.894, 6 Ag at 2.961", "bader_charge_e": 0.0}]}, "perfect_crystal_r2SCAN": {"space_group": "Fm-3m (225)", "unstrained_cell_to_which_the_indices_refer": {"a_ang": 4.105, "b_ang": 4.105, "c_ang": 4.105, "alpha": 90.0, "beta": 90.0, "gamma": 90.0}, "bulk_modulus_at_fixed_shape_and_sites_GPa": 103, "stress_xx_yy_zz_GPa_tension_positive": [2.8, 2.8, 0.0], "atoms": [{"element": "Ag", "neighbours_ang": "6 Ag at 2.887, 6 Ag at 2.961", "bader_charge_e": 0.0}]}, "structure_r2SCAN": {"space_group": "P-3m1 (164)", "cell_ang": [[2.961, 0.0, 0.0], [1.48, 2.564, 0.0], [0.0, 0.0, 25.62]], "atoms_ang": ["Ag 0.000 0.000 -0.010", "Ag 2.961 1.709 2.317", "Ag 1.480 0.855 4.644", "Ag 0.000 0.000 6.971", "Ag 2.961 1.709 9.298", "Ag 1.480 0.855 11.631", "Ag 2.961 1.709 13.969", "Ag 1.480 0.855 16.302", "Ag 0.000 0.000 18.629", "Ag 2.961 1.709 20.956", "Ag 1.480 0.855 23.283"]}, "run_times": ["r²SCAN relaxation of the perfect crystal, in the DFT code (1 atoms): 11 s on 8 vCPUs (AMD EPYC).", "r²SCAN relaxation of a fault, with single points of it and of the perfect crystal, in the DFT code (11 atoms): 1,411 s on 16 vCPUs (Intel Xeon).", "PBEsol search for the perfect crystal's volume, in the DFT code (1 atoms): 5 s on 8 vCPUs (AMD EPYC).", "PBEsol single points on r²SCAN's structures, in the DFT code (11 atoms): 229 s on 16 vCPUs (Intel Xeon).", "RPBE search for the perfect crystal's volume, in the DFT code (1 atoms): 6 s on 8 vCPUs (AMD EPYC).", "RPBE single points on r²SCAN's structures, in the DFT code (11 atoms): 506 s on 16 vCPUs (Intel Xeon).", "LDA search for the perfect crystal's volume, in the DFT code (1 atoms): 4 s on 8 vCPUs (AMD EPYC).", "LDA single points on r²SCAN's structures, in the DFT code (11 atoms): 490 s on 16 vCPUs (Intel Xeon)."]}